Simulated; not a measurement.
{"formula": "TiWSi", "space_group": "Pnma", "property": "plasma frequency and Fermi velocity", "method": {"name": "r²SCAN", "program": "The DFT code and BoltzTraP2 26.3.1", "known_error": "In our tests on 28 metals, its plasma frequencies missed the measured ones by 13% in the median and were mostly too high, most of all in the magnets Fe and FeSn, at 1.7 and 2.6 times the measured."}, "notes": ["BoltzTraP2 interpolated the bands from 1308 irreducible k-points. The sums over the Fermi surface are at 300 K, without spin–orbit coupling. The plasma frequency is Drude's, unscreened. All electrons are taken to have one mean free path λ, which isn't calculated. Correlations that make electrons heavier are left out."], "values": {"plasma_frequency_eV": 3.26, "rms_fermi_velocity_1e5_m_per_s": 3.85, "resistivity_times_mean_free_path_1e-16_ohm_m2": 19.0, "lowest_plasma_frequency_eV": 2.78, "highest_plasma_frequency_eV": 3.66, "resistivity_times_mean_free_path_along_best_axis_1e-16_ohm_m2": 15.2, "resistivity_times_mean_free_path_along_worst_axis_1e-16_ohm_m2": 24.6}, "structure": {"cell": {"a": 6.705, "b": 3.369, "c": 8.057}, "sites": [["Ti", "4c", 0.0449, 0.25, 0.1676], ["W", "4c", 0.1356, 0.25, 0.5631], ["Si", "4c", 0.2491, 0.25, 0.8591]], "relaxed_in": "r²SCAN", "starting_structure": "a calculated one from the Alexandria database"}, "ground_state": {"method": "r²SCAN", "program": "dft", "energy_above_hull_meV_per_atom": 10, "magnetic_order": "none"}, "notes_on_the_results": {"notes": ["The plasma frequency is 3.66 eV along a, 3.29 along c and 2.78 along b, with a root mean square of 3.26. On their own k-mesh, these sums have 0.42 states per eV and atom at the Fermi level.", "The resistivity times λ is 15.2 × 10⁻¹⁶ Ω m² along a, 19.5 along c and 24.6 along b, with a harmonic mean of 19.0."]}, "run_times": {"this_property": ["r²SCAN single point with band energies, 7 runs (12 atoms, 240 k-points): from 10 s (bands at 84 k-points) to 32 s (bands at 1,308 k-points) on 16 vCPUs (AMD EPYC), summing to 2.0 min.", "BoltzTraP2, band interpolation and Boltzmann transport, 4 runs (12 atoms, 7 bands): from 3 s (84 irreducible k-points) to 12 s (1,308 irreducible k-points) on 4 vCPUs (AMD EPYC), summing to 22 s.", "Together these used 34 vCPU-minutes."]}}